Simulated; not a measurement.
{"formula": "W2NiPt8", "space_group": "C2/m", "property": "relaxed structure and formation energy", "method": {"name": "r²SCAN", "program": "our DFT code", "known_error": "On magnetic metals in our tests, it missed measured formation enthalpies by 0.08 eV per atom and volumes by 2% on average. Its competing phases and elements may have used any of our builds. Put on one zero, their energies agreed within 0.13 meV per atom in nine of ten, but about one magnetic run in fifty ended in another state."}, "notes": ["A learned potential took the relaxation's first steps, and DFT finished it. No distortion of lower symmetry was looked for, except any that an order of spins or orbitals brings, so the crystal may be unstable against one.", "The values with spin–orbit coupling rest on a further run, with no atom moved and the spins started along c. All the others leave it out. In our tests on six compounds, our DFT code and VASP differed by 0.01 eV per atom on average in the coupling's effect on the formation energy.", "The hull is built from a list of measured and predicted phases of these elements, in the same method. Most of those were relaxed by a learned potential and then loosely by DFT, which in a few left the potential's cell as it was.", "In our tests the cohesive energies of 22 transition metals missed by 0.4 eV per atom on average, and a compound carries its elements' errors in proportion.", "The states at the Fermi level are averaged over about 0.1 eV.", "A label such as Pt1 counts that element's sites, in the structure's order.", "The formation energy is relative to bcc W, ferromagnetic fcc Ni and fcc Pt.", "Our list of phases has no other structure of this formula, so none was compared.", "r²SCAN can give a metal moments that are too large, or that the real one lacks, and can choose the wrong order."], "structure": {"cell": {"a": 14.068, "b": 3.907, "c": 6.197, "beta": 104.77}, "sites": [["W", "4i", 0.2739, 0, 0.3592], ["Ni", "2a", 0, 0, 0], ["Pt", "4i", 0.0955, 0, 0.4547], ["Pt", "4i", 0.1803, 0, 0.9168], ["Pt", "4i", 0.3594, 0, 0.8072], ["Pt", "4i", 0.4534, 0, 0.2664]], "relaxed_in": "r²SCAN", "before_relaxation": {"source": "a calculated one from the Alexandria database", "space_group": "C2/m", "cell": {"a": 14.193, "b": 3.938, "c": 6.249, "beta": 104.99}, "sites": [["W", "4i", 0.2743, 0, 0.3583], ["Ni", "2a", 0, 0, 0], ["Pt", "4i", 0.0956, 0, 0.4538], ["Pt", "4i", 0.1808, 0, 0.9154], ["Pt", "4i", 0.3597, 0, 0.8074], ["Pt", "4i", 0.4532, 0, 0.2666]]}}, "values": {"formation_energy_eV_per_atom": -0.197, "energy_above_hull_meV_per_atom": 63, "cohesive_energy_eV_per_atom": 6.2, "band_gap_eV": 0.0, "states_at_fermi_level_per_eV_per_atom": 0.84, "unenhanced_sommerfeld_coefficient_mJ_per_K2_per_mol_of_atoms": 1.99, "density_g_per_cm3": 20.04, "volume_Å3_per_atom": 14.97, "magnetic_order": "ferromagnetic", "kind_of_order_is_decided_in_this_method": true, "net_moment_μB_per_formula_unit": 0.99, "formation_energy_with_spin_orbit_eV_per_atom": -0.179, "band_gap_with_spin_orbit_eV": 0.0, "states_at_fermi_level_with_spin_orbit_per_eV_per_atom": 0.81, "dimensions_of_bonding": 3, "is_polar": false, "nearest_neighbours_Å": {"Ni–Pt": 2.71, "Pt–Pt": 2.72, "W–Pt": 2.72}, "neighbours": {"W": "10 Pt (4 at 2.72, 4 at 2.73 and 2 at 2.78 Å) and 2 W at 2.81 Å [cuboctahedron]", "Ni": "12 Pt at 2.71 to 2.82 Å [cuboctahedron]", "Pt1": "8 Pt at 2.72 to 2.88 Å, 3 W (1 at 2.72 and 2 at 2.73 Å) and 1 Ni at 2.80 Å [cuboctahedron]", "Pt2": "1 Ni at 2.71 Å, 3 W (1 at 2.72 and 2 at 2.78 Å) and 8 Pt (4 at 2.75, 3 at 2.77 and 1 at 2.81 Å) [cuboctahedron]", "Pt3": "7 Pt at 2.72 to 2.82 Å, 3 W (2 at 2.72 and 1 at 2.73 Å) and 2 Ni at 2.82 Å [cuboctahedron]", "Pt4": "1 W at 2.73 Å, 2 Ni at 2.74 Å and 9 Pt at 2.75 to 2.86 Å [cuboctahedron]"}, "shortest_distances_of_other_pairs_Å": {"Ni–Ni": 3.91, "W–Ni": 3.93}, "lowest_mixture_of_other_formulas": [{"formula": "WPt4", "space_group": "I4/m", "share_of_atoms": 0.727, "formation_energy_eV_per_atom": -0.276, "structure_is_by_analogy": true}, {"formula": "WNi5Pt6", "space_group": "Immm", "share_of_atoms": 0.218, "formation_energy_eV_per_atom": -0.189, "structure_is_from": "Alexandria"}, {"formula": "WPt2", "space_group": "Immm", "share_of_atoms": 0.054, "formation_energy_eV_per_atom": -0.348, "structure_is_from": "the Materials Project"}], "energy_above_that_mixture_meV_per_atom": 63}, "run_times": {"relaxation_and_ground_state": ["The learned potential PET-OMat, first guess at the structure, which DFT may not use (11 atoms): 14 s on 4 vCPUs (AMD EPYC).", "Our DFT code, r²SCAN single point, 2 runs (11 atoms): 11 s (72 k-points, spin-polarised) and 20 s (200 k-points, light settings) on 4 vCPUs (AMD EPYC).", "Our DFT code, r²SCAN single point, 15 runs (spin-polarised): from 9 s (11 atoms, 240 k-points, light settings) to 3.5 min (44 atoms, 72 k-points, light settings) on 16 vCPUs, summing to 12 min.", "Our DFT code, r²SCAN relaxation, 3 runs (spin-polarised): from 34 s (22 atoms, 120 k-points, 6 steps) to 1.9 min (22 atoms, 294 k-points, 4 steps) on 16 vCPUs, summing to 3.2 min.", "Our DFT code, r²SCAN single point with band energies (11 atoms, 588 k-points, bands at 372 k-points, spin-polarised): 2.2 min on 16 vCPUs (Intel Xeon).", "Our DFT code, r²SCAN single point with density of states (11 atoms, 135 k-points, 1,080-point k-mesh for the density of states, spin-polarised): 16 s on 16 vCPUs (AMD EPYC).", "Our DFT code, r²SCAN+SOC single point with density of states (11 atoms, 135 k-points, 1,080-point k-mesh for the density of states): 69 s on 16 vCPUs (AMD EPYC).", "Together these used 4.9 vCPU-hours."]}}